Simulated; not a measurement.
{"property": "binding energies and charge levels of a defect pair", "host": "germanium", "formula": "Ge", "space_group": "Fd-3m", "defect": "Sb on a site of Ge next to Si on a site of Ge", "symbol": "Sb_Ge–Si_Ge", "method": "The defects' values and the gaps are calculated by DFT, and not measured. The main ones are the hybrid HSE06's, with r²SCAN's beside them where those were obtained. The program is the DFT code, a plane-wave PAW code, at 420 eV, with one mean-value k-point in each supercell. In every functional the cell is held at r²SCAN's lattice, and the host's sites and the distances between them are r²SCAN's. At each charge r²SCAN relaxed many starts in the small cell (sites, bonds made or broken, spins and random moves), and the best of those in the main cell. HSE06 then relaxed the best few at the charges that might be stable, with further starts where a carrier might settle on one atom. In the main cell the lowest states' energies add r²SCAN's change from that k-point to a 2×2×2 mesh. Charged cells have Kumagai and Oba's correction (Phys. Rev. B 89, 195205), by our own code, with the static permittivity. Band edges are the perfect crystal's in the same functional, a hybrid's from a coarse mesh plus r²SCAN's change to a fine one, and they aren't shifted to the measured gap. As a check of the size, r²SCAN's lowest structures were relaxed again in the large cell. There is no spin–orbit coupling, dispersion term or vibrational energy. Each run's spin is collinear and fixed. Open shells with no net spin were tried only on dangling bonds in a covalent crystal, or where some moments had turned over by themselves. Holes on separate anions were mostly tried only with parallel spins, so their net spin is undecided.", "known_error": "Against 60 measured levels of pairs, most of them in Si and none a deep one in an oxide, this method's HSE06 missed by 0.09 eV on average and by at most 0.42, so close levels or spins may be in the wrong order, and 14 of the 60 came out metastable or at or beyond a band's edge. Against 18 measured binding energies HSE06 missed by 0.21 eV on average and by at most 0.74, nearly always binding too strongly. Other functionals' values weren't checked against measurements. Levels in wide-gap oxides and nitrides are probably less sure, since they move with the share of exact exchange. The large cell moved about 95% of r²SCAN's levels and bindings by 0.09 eV or less, though it tends to move a layered host's further. Searching 61 defects again, with three times the random moves, found a lower state in HSE06 for 5 of them, by 0.2 to 0.5 eV, and at 7 of 183 stable charges.", "definitions": "The two parts are nearest neighbours of their kinds of site, and an interstitial lies beside its partner or on an atom beside it. A binding energy is the separate parts' energy less the pair's, so it's positive where they attract. At a fixed charge the parts share it in the cheapest way that their counted states allow, which may leave a hole (h⁺) or an electron (e⁻) to the crystal. At a given Fermi level each has its own stable charge, and electrons come and go at that level. A neutral defect is the lowest of its neutral state and its charged ones with their carriers given to the crystal, at the band's edge or self-trapped. Each charge has the lowest sites, shape and spin that were found for it, so a level may join states on unlike sites. Levels are thermodynamic. Stable charges, structures and unlabelled values are HSE06's. A level at or just beyond an edge is of a localised state, and may lie inside the real gap, above all where HSE06's is too narrow. Another functional's values are for the same charges, from its own valence band, and may lie outside its own gap. They're left out where no such state was obtained in it, or its lowest isn't counted. A state isn't counted if a carrier has over 30% of its weight spread on the far half of the atoms, so shallow, hydrogen-like levels are missing, and such a donor or acceptor shows as charged across the gap. Nor is one in which the host breaks down at an extreme charge, by joining its anions with more holes than the parts bring or by further atoms leaving their sites, though most that have a milder charge's shape do count, as do most pairs with v_O at +2. Such states weren't searched in full. A state's energy is its cell's less the perfect cell's, with its electrons exchanged at the valence band's top and no reservoir for its atoms. Its nearest atoms are in Å from its middle. An atom's moment is the spin in its share of the cell, which can be a neighbour's dangling bond's. A small v is a vacancy.", "notes_with_values_in_HSE06_unless_they_name_another_method": [], "band_gap_eV": {"HSE06": 0.75, "r2SCAN": 0.35}, "binding_energies": {"at_fixed_charge": [{"reaction": "Sb_Ge(+1) + Si_Ge(0) → Sb_Ge–Si_Ge(+1)", "binding_eV": {"HSE06": -0.01, "r2SCAN": -0.01, "r2SCAN_in_the_large_cell": -0.02}}], "by_fermi_level_in_HSE06": [{"fermi_level": "the valence band's top", "reaction": "Sb_Ge(+1) + Si_Ge(0) → Sb_Ge–Si_Ge(+1)", "binding_eV": {"HSE06": -0.01}}, {"fermi_level": "mid-gap", "reaction": "Sb_Ge(+1) + Si_Ge(0) → Sb_Ge–Si_Ge(+1)", "binding_eV": {"HSE06": -0.01}}, {"fermi_level": "the conduction band's bottom", "reaction": "Sb_Ge(+1) + Si_Ge(0) → Sb_Ge–Si_Ge(+1)", "binding_eV": {"HSE06": -0.01}}], "between_neutral_defects_in_HSE06": {"binding_eV": {"HSE06": -0.01}, "with_their_carriers_in_the_crystal": ["Sb_Ge–Si_Ge(+1)", "Sb_Ge(+1)"]}, "further_apart_in_r2SCAN": {"charge": 1, "about": "Some pairings beyond nearest neighbours, on the nearest pair's kinds of site, each relaxed once at its spin, with no search. A negative energy means that it's bound more strongly.", "pairings": [{"sites_apart_Å": 4.01, "energy_above_the_nearest_pair_eV": {"r2SCAN": -0.02}}, {"sites_apart_Å": 4.71, "energy_above_the_nearest_pair_eV": {"r2SCAN": -0.02}}, {"sites_apart_Å": 5.68, "energy_above_the_nearest_pair_eV": {"r2SCAN": -0.02}}]}}, "stable_charges_in_HSE06": [1], "charge_transition_levels": [], "parts_alone": {"Sb_Ge": {"stable_charges_in_HSE06": [1], "charge_transition_levels": []}, "Si_Ge": {"stable_charges_in_HSE06": [0], "charge_transition_levels": []}}, "states": [{"method": "HSE06, with r²SCAN's change to the finer mesh in its energy", "charge": 1, "stable_for_fermi_levels_eV": [0.0, 0.75], "net_spin_μB": 0, "structure": "One Sb lies on a 4-fold site of Ge, with 1 Si at 2.58 Å and 3 Ge at 2.63 to 2.64 Å. One Si lies on a 4-fold site of Ge, with 3 Ge at 2.41 Å and 1 Sb at 2.58 Å. Those two atoms are 2.58 Å apart.", "energy_eV": {"HSE06": 1467.03}, "of_which_Kumagai_Oba_correction_eV": 0.085, "nearest_atoms": ["Sb 0.74 -0.75 0.75", "Si -0.74 0.75 -0.75", "Ge -2.08 2.08 0.75", "Ge -2.08 -0.75 -2.08", "Ge 0.75 2.08 -2.08", "Ge 2.27 -2.27 -0.76", "Ge 2.27 0.76 2.27", "Ge -0.76 -2.27 2.27"]}], "search": {"charges_tried": [-1, 0, 1, 2, 3], "r2SCAN_relaxations_in_the_small_cell": 214, "r2SCAN_relaxations_in_the_main_cell": 8, "HSE06_relaxations": 1}, "host_crystal": {"lattice": "relaxed in r²SCAN", "primitive_cell_Å": ["0.0000 2.8377 -2.8377", "-2.8373 -2.8377 0.0000", "0.0000 2.8377 2.8377"], "atoms_Å": ["Ge -2.1280 0.7094 -2.1283", "Ge -0.7093 2.1283 2.1283"], "static_permittivity_in_r2SCAN_xx_yy_zz": [17.6, 17.6, 17.6], "supercells": {"small": {"atoms": 64, "nearest_image_Å": 11.3}, "main": {"atoms": 216, "nearest_image_Å": 17.0, "matrix": [[3, 6, 3], [3, 0, 3], [3, 0, -3]], "k_point": [0.23, -0.23, -0.25]}, "large": {"atoms": 440, "nearest_image_Å": 23.7}}}, "run_times": ["search of many r²SCAN relaxations, four at a time, in the small cell, 8 runs (64 atoms): 553 to 1,531 s each on 16 vCPUs (AMD EPYC).", "r²SCAN relaxation, in the main cell: 79 s on 32 vCPUs (AMD EPYC).", "r²SCAN relaxation, in the main cell, 11 runs: 6 to 20 s each on one H100.", "HSE06 band edges, in the primitive cell (2 atoms): 10 s on 32 vCPUs (AMD EPYC).", "r²SCAN band edges, in the primitive cell, 2 runs (2 atoms): 6 to 20 s each on 32 vCPUs (AMD EPYC).", "HSE06 relaxation, in the main cell, 2 runs: 16 to 18 s each on one H100.", "r²SCAN single point, in the main cell on 2×2×2 k-points: 239 s on 32 vCPUs (AMD EPYC).", "r²SCAN single point, in the main cell on 2×2×2 k-points, 6 runs: 11 to 12 s each on one H100.", "r²SCAN single point, in the main cell: 5 s on one H100.", "r²SCAN relaxation, in the large cell, 2 runs: 14 to 17 s each on one H100."]}